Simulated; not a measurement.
{"formula": "PtAg4Au3", "space_group": "C2/m", "property": "Mössbauer parameters", "of": {"nucleus": "197Au"}, "method": {"name": "r²SCAN", "program": "dft", "known_error": "Those of linear gold(I) were 11 to 38% too small, and those of square-planar gold(III) up to 1.9 mm/s off, most of all where the measured one is near zero."}, "notes": ["Spin–orbit coupling is left out, which can move the gradients at and beside Pt and Au. In our tests it moved some heavy elements' by next to nothing, and Bi's in Bi₂Se₃ by over half."], "values": {"sites": {"Au1": {"isomer_shift_mm_per_s": null, "quadrupole_splitting_mm_per_s": 1.48, "Vzz_1e21_V_per_m2": 13.3, "asymmetry": 0.56, "Vzz_axis": "at 90° to its shortest bond (to Pt)"}, "Au2": {"isomer_shift_mm_per_s": null, "quadrupole_splitting_mm_per_s": 0.93, "Vzz_1e21_V_per_m2": 8.77, "asymmetry": 0.07, "Vzz_axis": "at 90° to its shortest bond (to Au)"}}}, "structure": {"cell": {"a": 19.624, "b": 2.908, "c": 4.932, "beta": 104.5}, "sites": [["Pt", "2a", 0, 0, 0], ["Ag", "4i", 0.1243, 0, 0.4623], ["Ag", "4i", 0.3771, 0, 0.0349], ["Au", "2d", 0, 0.5, 0.5], ["Au", "4i", 0.2502, 0, 0.2491]], "relaxed_in": "r²SCAN", "starting_structure": "a calculated one from the Alexandria database"}, "ground_state": {"method": "r²SCAN", "program": "dft", "energy_above_hull_meV_per_atom": 29, "magnetic_order": "none"}, "notes_on_the_results": {"notes": ["The parameters are for atoms at rest. Velocities are for the γ ray of 77.3 keV. The splitting has the sign of eQVzz, for the ground level's tabulated quadrupole moment Q of +547 mb (Stone, IAEA, INDC(NDS)-0833, 2021). A site's number counts its element's sites in the structure's order.", "At Au1 the isomer shift comes out as +0.45 mm/s.", "At Au2 the isomer shift comes out as +0.17 mm/s.", "By Löwdin's projections in the DFT code, Au1's d orbitals hold 9.74 electrons, and dxy + dx²−y² − (dxz + dyz)/2 − dz² is −0.03, with z along the axis of Vzz; Au2's d orbitals hold 9.78 electrons, and dxy + dx²−y² − (dxz + dyz)/2 − dz² is −0.01, with z along the axis of Vzz. These counts move charge from anions to cations, so they compare only between sites with like neighbours, and to about 0.03 electron. A positive imbalance makes Vzz more positive, but uneven p orbitals, which aren't counted, often outweigh it.", "The isomer shift is against a source in Pt, from the density at the nucleus by a straight line that is fitted to the measured shifts of 12 sites. It misses those by nearly a fifth of their range, so the shift isn't given as a value."]}, "run_times": {"this_property": ["r²SCAN single point with electric field gradients (8 atoms, 3,240 k-points): 25 s on 16 vCPUs (AMD EPYC).", "r²SCAN single point with electric field gradients on a coarser k-mesh as a check (8 atoms, 1,620 k-points): 52 s on 16 vCPUs (Intel Xeon).", "r²SCAN single point (8 atoms, 640 k-points): 16 s on 16 vCPUs (AMD EPYC).", "Together these used 25 vCPU-minutes."]}}